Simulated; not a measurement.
{"molecule": "AsMe2Ph", "what": "How dimethyl(phenyl)arsine ionises, takes up an electron and breaks into ions, in the gas", "formula": "C8H11As", "ligands": {"Me": "methyl", "Ph": "phenyl"}, "about": "Each species is calculated as one molecule in vacuum, in its lowest form found. Molecules are chosen to fill series, and some have never been made.", "series": ["The ions of MMe2Ph, in the gas", "The ions of AsPhX2, in the gas", "The ions of AsMe2X, in the gas", "Ions by the loss of Me from MMe2Ph, in the gas", "Ions by the loss of X from AsPhX2, in the gas", "Ions by the loss of Me from AsMe2X, in the gas", "Ions by the loss of Ph from MMe2Ph, in the gas", "Ions by the loss of Ph from AsPhX2, in the gas", "Ions by the loss of X from AsMe2X, in the gas"], "method": {"program": "PySCF 2.15.1, with density fitting. Our own code converges most of its orbitals, by direct minimisation, moves the atoms, and does some of its sums in a faster order.", "structures": "Relaxed in ωB97X-D3(BJ) and def2-TZVP (def2-SVP on C and H past 12 atoms), with core potentials beyond Kr, and with diffuse s and p functions for an anion. Differences of its forces gave the harmonic vibrations. Hirshfeld's charges and spins rest on spherical, spin-restricted Hartree–Fock atoms in their ground configurations, with fractional fillings.", "search": "A neutral's shapes, conformers and spins were searched with the learned potential OrbMol-v2, and then with DFT. Each ion was relaxed in its likely spins, first in def2-SVP, from the neutral's structure, from forms that the potential proposed and, with up to 8 atoms, from stretched and bent ones. It's the lowest form that any start reached, even if its bonds changed. Other isomers weren't searched for, and may lie lower.", "energies": "Differences of single points on those structures, with all electrons and scalar relativity (X2C), in x2c-TZVPPall with diffuse s, p and d functions (on H, x2c-TZVPall with a diffuse s). Each electronic state is the lowest found in ωB97X-D3(BJ), and the other methods start from it. Open shells are unrestricted, and so is a singlet where that was found to lower it. The main method is ωB97M-V, whose VV10 term is added after convergence, and B2GP-PLYP is a double hybrid. Each species has the spin that is lowest in ωB97M-V, unless all three other functionals put another lower. PBE0, and r²SCAN more so, tend to spread a hole or an extra electron too widely, which makes such ions too stable. An anion counts only if it holds its electron, in ωB97M-V and at its own structure, since the energy of one that doesn't depends on the basis.", "CCSD(T)": "On BHandHLYP's determinant of the same state, in x2c-QZVPPall with diffuse s to f functions (on H, x2c-TZVPPall with diffuse s and p). The empty orbitals are cut to the natural ones with fillings over about 10⁻⁴, and MP2 adds the rest. The valence is correlated, with the outer core of groups 1 to 12 and the filled d shell of groups 13 and 14. It isn't extrapolated to a complete basis.", "shared_terms": "Every method's value includes the same spin–orbit shift, from two-component X2C with Boettger's screening, in a split-valence basis, with 30% exact and 70% non-collinear Slater exchange, whose spin part is scaled where a transition metal's spin would otherwise change. In tests that scaling itself lowered a state by up to 0.14 eV (2% of an ionisation energy), and which states had it isn't recorded. The shift can also miss much of a degenerate level's lowering, which matters most in small radicals of heavy metals. Adiabatic values and thresholds are for 0 K, with the same unscaled zero-point energies. Vertical ones have none. An affinity is positive where the anion lies below the neutral.", "neutrals_whose_search_was_refined_in_PBE0-D3(BJ)_in_dft": ["AsMe2Ph", "CH3", "AsMe2", "Ph"]}, "checks_against_measurements": ["On 58 measured vertical ionisation energies of main-group molecules (all closed-shell, and mostly halides, hydrides and organics), ωB97M-V is off by a mean of 0.14 eV (1.3%), which passes the limit of 3% that was set beforehand, as do its trends. It had no case like this one, so this counts as unchecked.", "On 34 measured adiabatic ionisation energies of main-group molecules (mostly small hydrides, halides and alkyls, and none of Ga, In, Sn or Zn), ωB97M-V is off by a mean of 0.16 eV (1.6%), which passes the limit of 3% that was set beforehand, as do its trends. It had no case like this one, so this counts as unchecked.", "On 16 measured thresholds of dissociative ionisation (of halomethanes, three hydrides and three carbonyls), ωB97M-V is off by a mean of 0.25 eV (2.1%), which passes the limit of 3% that was set beforehand, as do its trends. It had no case like this one, so this counts as unchecked.", "Vertical affinities and the other thresholds have no check of their own."], "check_of_the_search": "120 of these molecules, of up to 25 atoms, were drawn at random and calculated again from other starts, with twice the search. Of 63 main-group ones, 59 kept their ionisation energies and adiabatic affinity within 0.05 eV (about 0.5% of an ionisation energy), and in 1 a value changed by over 0.2 eV or only one search found the ion. Of 57 with a transition metal, 54 kept their ionisation energies and adiabatic affinity within 0.05 eV (about 0.5% of an ionisation energy), and in none a value changed by over 0.2 eV or only one search found the ion.", "check_in_a_second_code": "Psi4 1.11 repeated ωB97M-V's single points for 56 small molecules drawn at random, from its own first guess and with no search for the electronic state. Of 99 adiabatic ionisation energies and affinities, 88 agree within 0.02 eV (about 0.2% of an ionisation energy, or 1% of an affinity), and 9 differ by over 0.1 eV. In 8 of those Psi4's total energies are the higher, as they would be if it stopped in a higher state. The median difference is 0.3 meV. ", "ionisation": {"vertical_ionisation_energy": {"eV": {"ωB97M-V": 8.56, "PBE0-D3(BJ)": 8.46, "r²SCAN-D4": 8.38, "B2GP-PLYP-D3(BJ)": 8.53, "CCSD(T)": 8.63}, "agreement": "They agree on its sign, and span 0.25 eV (3% of ωB97M-V's).", "of_which_eV": {"spin–orbit": 0.0}}, "adiabatic_ionisation_energy": {"eV": {"ωB97M-V": 7.7, "PBE0-D3(BJ)": 7.53, "r²SCAN-D4": 7.51, "B2GP-PLYP-D3(BJ)": 7.68, "CCSD(T)": 7.76}, "agreement": "They agree on its sign, and span 0.25 eV (3% of ωB97M-V's).", "of_which_eV": {"zero-point": 0.0, "spin–orbit": 0.0}}, "the_ion's_relaxation_from_the_neutral's_structure_in_ωB97M-V_eV": -0.86, "the_orbital_that_is_emptied_in_ωB97M-V": {"percent_on": {"As 4p": 62, "C 2p": 15, "As 4s": 13, "H 1s": 7}, "rms_radius_Å": 1.8, "without_that_electron_it_is_a": "doublet"}}, "attachment": {"notes": ["At the neutral's structure, AsMe2Ph⁻ isn't bound in these calculations, so no vertical affinity is given.", "No form of AsMe2Ph⁻ was found that holds its electron and lies less than 1 eV above AsMe2Ph, in ωB97X-D3(BJ) and without zero-point energy."]}, "breaking": {"a_threshold_is": "The least energy that an electron has to bring, for two parts at rest in their lowest forms. An ion can appear later than that, since no barrier or rate of breaking is calculated, and attachment happens only at the molecule's resonances, which aren't calculated either. A negative threshold means that the step gives out energy. To break a bond into neutrals or an ion pair, an electron usually has to excite the molecule first, which can take several eV more than the energy given. Only the breaks that are listed were calculated, and another, such as one within a ligand or the loss of H2 or HX, may need less.", "breaks": [{"parts": [{"species": "AsMePh", "name": "methyl(phenyl)arsenic", "spins": {"AsMePh": "doublet", "AsMePh⁺": "singlet", "AsMePh⁻": "singlet"}, "in_ωB97M-V_eV": {"adiabatic ionisation energy": 7.2, "adiabatic electron affinity": 1.15}}, {"species": "CH3", "name": "methyl radical", "spins": {"CH3": "doublet", "CH3⁺": "singlet", "CH3⁻": "singlet"}, "in_ωB97M-V_eV": {"adiabatic ionisation energy": 9.74, "adiabatic electron affinity": 0.05}}], "thresholds": [{"bond dissociation energy at 0 K": "AsMe2Ph → AsMePh + CH3", "eV": {"ωB97M-V": 2.66, "PBE0-D3(BJ)": 2.58, "r²SCAN-D4": 2.38, "B2GP-PLYP-D3(BJ)": 2.65, "CCSD(T)": 2.66}, "agreement": "They agree on its sign, and span 0.28 eV (11% of ωB97M-V's).", "of_which_eV": {"zero-point": -0.22, "spin–orbit": 0.0}}, {"dissociative ionisation": "e⁻ + AsMe2Ph → AsMePh⁺ + CH3 + 2 e⁻", "eV": {"ωB97M-V": 9.86, "PBE0-D3(BJ)": 9.78, "r²SCAN-D4": 9.63, "B2GP-PLYP-D3(BJ)": 9.73, "CCSD(T)": 9.9}, "agreement": "They agree on its sign, and span 0.27 eV (3% of ωB97M-V's).", "of_which_eV": {"zero-point": -0.22, "spin–orbit": 0.0}, "dissociation_energy_of_AsMe2Ph⁺_into_these_in_ωB97M-V_eV": 2.15}, {"dissociative ionisation": "e⁻ + AsMe2Ph → AsMePh + CH3⁺ + 2 e⁻", "eV": {"ωB97M-V": 12.39, "PBE0-D3(BJ)": 12.57, "r²SCAN-D4": 12.53, "B2GP-PLYP-D3(BJ)": 12.42, "CCSD(T)": 12.47}, "agreement": "They agree on its sign, and span 0.18 eV (1% of ωB97M-V's).", "of_which_eV": {"zero-point": -0.18, "spin–orbit": 0.0}, "dissociation_energy_of_AsMe2Ph⁺_into_these_in_ωB97M-V_eV": 4.69}, {"dissociative attachment": "e⁻ + AsMe2Ph → AsMePh⁻ + CH3", "eV": {"ωB97M-V": 1.51, "PBE0-D3(BJ)": 1.42, "r²SCAN-D4": 1.17, "B2GP-PLYP-D3(BJ)": 1.42, "CCSD(T)": 1.4}, "agreement": "They agree on its sign, and span 0.34 eV (23% of ωB97M-V's).", "of_which_eV": {"zero-point": -0.27, "spin–orbit": 0.0}}, {"dissociative attachment": "e⁻ + AsMe2Ph → AsMePh + CH3⁻", "eV": {"ωB97M-V": 2.6, "PBE0-D3(BJ)": 2.65, "r²SCAN-D4": 2.51, "B2GP-PLYP-D3(BJ)": 2.69, "CCSD(T)": 2.61}, "agreement": "They agree on its sign, and span 0.18 eV (7% of ωB97M-V's).", "of_which_eV": {"zero-point": -0.25, "spin–orbit": 0.0}}, {"ion pair": "e⁻ + AsMe2Ph → AsMePh⁺ + CH3⁻ + e⁻", "eV": {"ωB97M-V": 9.8, "PBE0-D3(BJ)": 9.85, "r²SCAN-D4": 9.76, "B2GP-PLYP-D3(BJ)": 9.78, "CCSD(T)": 9.85}, "agreement": "They agree on its sign, and span 0.09 eV (1% of ωB97M-V's).", "of_which_eV": {"zero-point": -0.25, "spin–orbit": 0.0}}]}, {"parts": [{"species": "AsMe2", "name": "dimethylarsenic", "spins": {"AsMe2": "doublet", "AsMe2⁺": "singlet", "AsMe2⁻": "singlet"}, "in_ωB97M-V_eV": {"adiabatic ionisation energy": 7.77, "adiabatic electron affinity": 0.64}}, {"species": "Ph", "name": "phenyl radical", "spins": {"Ph": "doublet", "Ph⁺": "singlet", "Ph⁻": "singlet"}, "in_ωB97M-V_eV": {"adiabatic ionisation energy": 8.08, "adiabatic electron affinity": 1.12}}], "thresholds": [{"bond dissociation energy at 0 K": "AsMe2Ph → AsMe2 + Ph", "eV": {"ωB97M-V": 3.22, "PBE0-D3(BJ)": 3.13, "r²SCAN-D4": 2.95, "B2GP-PLYP-D3(BJ)": 3.27, "CCSD(T)": 3.27}, "agreement": "They agree on its sign, and span 0.32 eV (10% of ωB97M-V's).", "of_which_eV": {"zero-point": -0.14, "spin–orbit": 0.0}}, {"dissociative ionisation": "e⁻ + AsMe2Ph → AsMe2⁺ + Ph + 2 e⁻", "eV": {"ωB97M-V": 10.99, "PBE0-D3(BJ)": 10.99, "r²SCAN-D4": 10.91, "B2GP-PLYP-D3(BJ)": 11.1, "CCSD(T)": 11.13}, "agreement": "They agree on its sign, and span 0.22 eV (2% of ωB97M-V's).", "of_which_eV": {"zero-point": -0.17, "spin–orbit": -0.01}, "dissociation_energy_of_AsMe2Ph⁺_into_these_in_ωB97M-V_eV": 3.28}, {"dissociative ionisation": "e⁻ + AsMe2Ph → AsMe2 + Ph⁺ + 2 e⁻", "eV": {"ωB97M-V": 11.3, "PBE0-D3(BJ)": 11.38, "r²SCAN-D4": 11.19, "B2GP-PLYP-D3(BJ)": 11.43, "CCSD(T)": 11.5}, "agreement": "They agree on its sign, and span 0.31 eV (3% of ωB97M-V's).", "of_which_eV": {"zero-point": -0.2, "spin–orbit": 0.0}, "dissociation_energy_of_AsMe2Ph⁺_into_these_in_ωB97M-V_eV": 3.59}, {"dissociative attachment": "e⁻ + AsMe2Ph → AsMe2⁻ + Ph", "eV": {"ωB97M-V": 2.58, "PBE0-D3(BJ)": 2.56, "r²SCAN-D4": 2.38, "B2GP-PLYP-D3(BJ)": 2.67, "CCSD(T)": 2.56}, "agreement": "They agree on its sign, and span 0.29 eV (11% of ωB97M-V's).", "of_which_eV": {"zero-point": -0.17, "spin–orbit": 0.0}}, {"dissociative attachment": "e⁻ + AsMe2Ph → AsMe2 + Ph⁻", "eV": {"ωB97M-V": 2.1, "PBE0-D3(BJ)": 2.22, "r²SCAN-D4": 2.1, "B2GP-PLYP-D3(BJ)": 2.21, "CCSD(T)": 2.15}, "agreement": "They agree on its sign, and span 0.12 eV (6% of ωB97M-V's).", "of_which_eV": {"zero-point": -0.2, "spin–orbit": 0.0}}, {"ion pair": "e⁻ + AsMe2Ph → AsMe2⁺ + Ph⁻ + e⁻", "eV": {"ωB97M-V": 9.86, "PBE0-D3(BJ)": 10.08, "r²SCAN-D4": 10.05, "B2GP-PLYP-D3(BJ)": 10.04, "CCSD(T)": 10.01}, "agreement": "They agree on its sign, and span 0.22 eV (2% of ωB97M-V's).", "of_which_eV": {"zero-point": -0.23, "spin–orbit": -0.01}}]}], "notes": ["In ωB97M-V the lowest dissociative ionisation here is e⁻ + AsMe2Ph → AsMePh⁺ + CH3 + 2 e⁻, at 9.86 eV. It's the lowest in the other methods too.", "In ωB97M-V the lowest dissociative attachment here is e⁻ + AsMe2Ph → AsMePh⁻ + CH3, at 1.51 eV. It's the lowest in the other methods too."]}, "structures": [{"species": "AsMe2Ph", "spin": "singlet", "in_ωB97X-D3(BJ)": {"parts": [{"part": "As", "count": 1, "Hirshfeld_charge_e": 0.17}, {"part": "Me", "count": 2, "distances_Å": {"As–C": 1.957}, "Hirshfeld_charge_e": -0.05}, {"part": "Ph", "count": 1, "distances_Å": {"As–C": 1.952}, "Hirshfeld_charge_e": -0.08}], "angles_degrees": {"C–As–C": [97, 98, 99]}, "zero_point_energy_eV": 4.532, "atoms_Å": "As 0.000 0.000 0.000; C -1.028 -1.657 -0.156; H -1.079 -2.012 -1.196; H -2.049 -1.479 0.212; H -0.561 -2.434 0.466; C -0.881 0.976 -1.449; H -1.896 1.252 -1.129; H -0.318 1.896 -1.661; H -0.946 0.374 -2.367; C 1.563 -1.178 -2.221; C 2.740 -1.561 -2.864; C 3.977 -1.332 -2.254; C 4.029 -0.722 -1.000; C 2.846 -0.341 -0.360; C 1.602 -0.564 -0.962; H 0.602 -1.363 -2.712; H 2.695 -2.039 -3.847; H 4.901 -1.632 -2.757; H 4.994 -0.541 -0.518; H 2.889 0.137 0.624"}}, {"species": "AsMe2Ph⁺", "spin": "doublet", "⟨S²⟩_in_ωB97M-V": 0.76, "starts_relaxed": {"by the learned potential": 22, "by DFT": 2}, "in_ωB97X-D3(BJ)": {"parts": [{"part": "As", "count": 1, "Hirshfeld_charge_e": 0.49, "Hirshfeld_spin": 0.62}, {"part": "Me", "count": 2, "distances_Å": {"As–C": 1.916}, "Hirshfeld_charge_e": 0.13, "Hirshfeld_spin": 0.09}, {"part": "Ph", "count": 1, "distances_Å": {"As–C": 1.871}, "Hirshfeld_charge_e": 0.24, "Hirshfeld_spin": 0.21}], "angles_degrees": {"C–As–C": [110, 112]}, "zero_point_energy_eV": 4.535, "atoms_Å": "As 0.000 0.000 0.000; C -1.538 -1.019 0.519; H -1.374 -1.409 1.532; H -2.415 -0.354 0.505; H -1.686 -1.855 -0.177; C 0.394 1.329 1.323; H 1.342 1.827 1.084; H -0.427 2.062 1.333; H 0.475 0.836 2.301; C -1.023 0.111 -2.652; C -1.170 0.676 -3.914; C -0.499 1.863 -4.232; C 0.325 2.492 -3.291; C 0.483 1.939 -2.026; C -0.213 0.758 -1.698; H -1.544 -0.819 -2.411; H -1.808 0.191 -4.657; H -0.614 2.300 -5.228; H 0.849 3.416 -3.551; H 1.133 2.430 -1.297"}}], "run_times": ["ωB97X-D3(BJ) relaxations of a neutral species, with its vibrations, and its single points in four functionals and with spin–orbit coupling, and its ions at that structure, its Hartree–Fock orbitals and its dipole in small fields, in PySCF, 2 runs (16 to 20 atoms): 787 to 1,154 s each on 8 vCPUs (AMD EPYC, Intel Xeon).", "CCSD(T) in a quadruple-zeta basis, in PySCF, 3 runs (20 atoms): 826 to 7,345 s each on 32 vCPUs (AMD EPYC, Intel Xeon).", "search over the ions' shapes, conformers and spins, with the learned potential OrbMol-v2, 5 runs (4 to 20 atoms): 24 to 82 s each on 4 vCPUs (AMD EPYC).", "ωB97X-D3(BJ) relaxations of a cation, with its vibrations, and its single points in four functionals and with spin–orbit coupling, in PySCF, 2 runs (16 to 20 atoms): 473 to 1,027 s each on 8 vCPUs (AMD EPYC).", "ωB97X-D3(BJ) relaxations of an anion, in PySCF (20 atoms): 326 s on 8 vCPUs (AMD EPYC).", "search over shapes, conformers and spins, with the learned potential OrbMol-v2 (16 atoms): 34 s on 4 vCPUs (AMD EPYC).", "CCSD(T) in a quadruple-zeta basis, in PySCF, 6 runs (16 atoms): 404 to 3,873 s each on 16 vCPUs (AMD EPYC, Intel Xeon).", "ωB97X-D3(BJ) relaxations of an anion, with its vibrations, and its single points in four functionals and with spin–orbit coupling, in PySCF (16 atoms): 679 s on 8 vCPUs (Intel Xeon).", "ωB97X-D3(BJ) relaxations of a neutral species, with its vibrations, and its single points in four functionals and with spin–orbit coupling, and its ions at that structure, its Hartree–Fock orbitals and its dipole in small fields, in PySCF, 3 runs (4 to 11 atoms): 35 to 1,164 s each on 4 vCPUs (AMD EPYC).", "CCSD(T) in a quadruple-zeta basis, in PySCF, 6 runs (4 to 9 atoms): 9 to 266 s each on 4 vCPUs (AMD EPYC, Intel Xeon).", "ωB97X-D3(BJ) relaxations of a cation, with its vibrations, and its single points in four functionals and with spin–orbit coupling, in PySCF, 3 runs (4 to 11 atoms): 17 to 620 s each on 4 vCPUs (AMD EPYC).", "ωB97X-D3(BJ) relaxations of an anion, with its vibrations, and its single points in four functionals and with spin–orbit coupling, in PySCF, 3 runs (4 to 11 atoms): 29 to 691 s each on 4 vCPUs (AMD EPYC, Intel Xeon).", "CCSD(T) in a quadruple-zeta basis, in PySCF, 6 runs (11 atoms): 66 to 572 s each on 8 vCPUs (AMD EPYC)."]}